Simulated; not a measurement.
{"formula": "Cu2CoSnS4", "space_group": "I-42m", "property": "the optical frequencies, with the atoms that move in each", "method": {"name": "lattice dynamics at Γ, starting from the crystal as relaxed in B3LYP", "program": "our DFT code", "run_in": "B3LYP", "as_run": ["Our DFT code calculated the vibrations at Γ by perturbation theory in B3LYP, for the relaxed crystal, in its magnetic order and averaged over that order's domains. The force constants come from a coarser k-mesh than usual, on which soft polar vibrations come out too soft."], "in_general": "The harmonic frequencies at the zone centre of the primitive cell are calculated in the ground state's own method and magnetic order, for a metal or an insulator. They leave out the longitudinal shift, anharmonicity and the rest of the zone, so they can't show that a crystal is stable. Against 15 or more crystals' measurements, r²SCAN's and HSE06's highest frequency was typically 2 or 3% off, more if soft. Our DFT code gives the force constants, or VASP the forces on displaced atoms, from which our own scripts take them. The scripts impose the crystal's symmetry and the acoustic sum rule, and find the modes."}, "notes": ["Our DFT code calculated the vibrations at Γ by perturbation theory in B3LYP, for the relaxed crystal, in its magnetic order and averaged over that order's domains. The force constants come from a coarser k-mesh than usual, on which soft polar vibrations come out too soft."], "structure": {"cell": {"a": 5.499, "c": 11.071}, "sites": [["Cu", "4d", 0, 0.5, 0.25], ["Co", "2a", 0, 0, 0], ["Sn", "2b", 0, 0, 0.5], ["S", "8i", 0.2425, 0.2425, 0.1284]], "relaxed_in": "B3LYP", "starting_structure": "a measured one from the Crystallography Open Database"}, "values": {"lowest_optical_vibration_at_Γ_in_cm⁻¹": 79, "highest_vibration_at_Γ_without_the_longitudinal_shift_in_cm⁻¹": 332}, "notes_on_the_results": {"notes": ["Optical vibrations at Γ in cm⁻¹, each with the element that has the largest share of its kinetic energy: 79 (94% Cu), 81 (×2, 55% Cu), 100 (×2, 83% Cu), 112 (43% Sn), 136 (70% Cu), 162 (×2, 44% Co), 219 (×2, 78% S), 251 (100% S), 275 (×2, 78% S), 280 (94% S), 283 (100% S), 299 (58% S), 308 (100% S), 322 (×2, 83% S), 332 (86% S). In a polar crystal these are the transverse frequencies.", "Each element's frequency in cm⁻¹, if one of its atoms moved in every primitive cell, all in step, with the other atoms held, as a root mean square over sites and directions: Cu 110, Co 183, Sn 167 and S 264. The root mean square of all the frequencies at Γ, with the three acoustic ones as zero, is 213 cm⁻¹."]}, "run_times": {"this_calculation": ["Our DFT code, B3LYP DFPT Γ-point phonons with their ground state (16 atoms, 15 k-points, spin-polarised): 96 min on 32 vCPUs (Intel Xeon)."]}}